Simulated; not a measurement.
{"formula": "La2P4O13", "space_group": "C222_1", "property": "relaxed structure and formation energy", "method": {"name": "r²SCAN", "program": "dft", "known_error": "On oxides and halides in our tests, it missed measured formation enthalpies by 0.07 eV per atom and volumes by 1% on average. Its competing phases and elements may have used any of our builds. Put on one zero, their energies agreed within 0.13 meV per atom in nine of ten, but about one magnetic run in fifty ended in another state."}, "notes": ["A learned potential took the relaxation's first steps, and DFT finished it. No distortion of lower symmetry was looked for, except any that an order of spins or orbitals brings, so the crystal may be unstable against one.", "The hull is built from a list of measured and predicted phases of these elements, in the same method. Most of those were relaxed by a learned potential and then loosely by DFT, which in a few left the potential's cell as it was.", "A label such as P1 counts that element's sites, in the structure's order.", "The formation energy is relative to double hcp La, black P (measured enthalpies usually start from red P or else from white P, which lies higher) and O₂ molecules.", "The relaxed crystal is itself among the listed phases, one from the Materials Project.", "The gap in r²SCAN is typically 20 to 30% too narrow, by our tests."], "values": {"formation_energy_eV_per_atom": -2.888, "energy_above_hull_meV_per_atom": 20, "cohesive_energy_eV_per_atom": 5.96, "band_gap_eV": 5.74, "gap_is_direct": true, "least_direct_gap_eV": 5.74, "density_g_per_cm3": 3.44, "volume_Å3_per_atom": 15.47, "magnetic_order": "none", "dimensions_of_bonding": 3, "is_polar": false, "nearest_neighbours_Å": {"P–O": 1.49, "La–O": 2.37}, "neighbours": {"La": "7 O at 2.37 to 2.66 Å [distorted LaO₇ pentagonal bipyramid]", "P1 and P2": "4 O at 1.49 to 1.62 Å", "O1 and O5": "2 P at 1.59 to 1.62 Å (130 to 144° apart)", "O2 and O3": "1 P at 1.53 Å and 2 La at 2.48 to 2.66 Å", "O4, O6 and O7": "1 P at 1.49 to 1.50 Å and 1 La at 2.37 to 2.42 Å"}, "lowest_mixture_of_other_formulas": [{"formula": "LaP3O9", "space_group": "C222_1", "share_of_atoms": 0.684, "formation_energy_eV_per_atom": -2.729, "structure_is_from": "the Materials Project"}, {"formula": "LaPO4", "space_group": "P2_1/c", "share_of_atoms": 0.316, "formation_energy_eV_per_atom": -3.298, "structure_is_from": "the Materials Project"}], "energy_above_that_mixture_meV_per_atom": 20}, "structure": {"cell": {"a": 7.354, "b": 17.984, "c": 8.891}, "sites": [["La", "8c", 0.2484, 0.1456, 0.3599], ["P", "8c", 0.2052, 0.065, 0.7353], ["P", "8c", 0.2421, 0.3422, 0.4996], ["O", "4b", 0, 0.9079, 0.25], ["O", "8c", 0.0846, 0.1494, 0.0937], ["O", "8c", 0.0835, 0.3456, 0.6106], ["O", "8c", 0.2103, 0.387, 0.1177], ["O", "8c", 0.2187, 0.4161, 0.3981], ["O", "8c", 0.2175, 0.0169, 0.2866], ["O", "8c", 0.242, 0.276, 0.3972]], "relaxed_in": "r²SCAN", "before_relaxation": {"source": "a calculated one from the Materials Project", "space_group": "C222_1", "cell": {"a": 7.326, "b": 17.975, "c": 8.858}, "sites": [["La", "8c", 0.249, 0.1462, 0.3602], ["P", "8c", 0.2066, 0.0637, 0.7359], ["P", "8c", 0.2428, 0.3422, 0.4988], ["O", "4b", 0, 0.911, 0.25], ["O", "8c", 0.0837, 0.1494, 0.0931], ["O", "8c", 0.0837, 0.3445, 0.6097], ["O", "8c", 0.2108, 0.3882, 0.1174], ["O", "8c", 0.2185, 0.4162, 0.3985], ["O", "8c", 0.2223, 0.018, 0.2847], ["O", "8c", 0.2441, 0.2765, 0.395]]}}, "notes_on_the_results": {"notes": ["Through its 7 O, La shares edges with 2 La and 1 P, and corners with 5 P. Through its 4 O, P1 shares corners with 2 La and 2 P (P–O–P 130 to 144°). Through its 4 O, P2 shares an edge with 1 La, and corners with 3 La and 1 P (P–O–P 130°).", "Another structure of this formula, one from the Materials Project in space group C2/c, lies 10 meV per atom below the crystal. That structure has a formation energy of −2.899 eV per atom and 14.5 Å³ per atom, and is listed with 38 atoms in its primitive cell. On its own mesh of k-points, that structure's gap is 5.5 eV in r²SCAN.", "No moments survive from a start with parallel spins.", "The band gap is direct, at Γ."]}, "run_times": {"relaxation_and_ground_state": ["The learned potential PET-MAD, first guess at the structure, which DFT may not use (38 atoms): 17 s on 4 vCPUs (Intel Xeon).", "r²SCAN single point, 2 runs (38 atoms): 78 s (3×3×3 k-mesh, spin-polarised) and 78 s (90 k-points) on 4 vCPUs.", "r²SCAN relaxation (38 atoms, 3×3×3 k-mesh, 7 steps): 44 s on 4 vCPUs (Intel Xeon 6975P-C).", "r²SCAN single point with band energies (38 atoms, 3×3×3 k-mesh, bands at 34 k-points): 3 s on one H100 GPU.", "r²SCAN single point with band energies (38 atoms, 3×3×3 k-mesh, bands at 4 k-points): 16 s on 4 vCPUs (AMD EPYC 9R45).", "Together these used 16 vCPU-minutes and 3 s of an H100."]}}